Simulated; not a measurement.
{"formula": "RbAg2PSe3S", "space_group": "Cm", "property": "relaxed structure and formation energy", "method": {"name": "r²SCAN+rVV10", "program": "dft"}, "notes": ["A learned potential took the relaxation's first steps, and DFT finished it. No distortion of lower symmetry was looked for, except any that an order of spins or orbitals brings, so the crystal may be unstable against one.", "The hull is built from a list of measured and predicted phases of these elements, in the same method. Most of those were relaxed by a learned potential and then loosely by DFT, which in a few left the potential's cell as it was.", "In our tests the cohesive energies of 22 transition metals missed by 0.4 eV per atom on average, and a compound carries its elements' errors in proportion.", "A label such as Se1 counts that element's sites, in the structure's order.", "Our list of phases has no other structure of this formula, so none was compared.", "r²SCAN+rVV10 puts Cu's and Ag's filled d levels too high, so such a compound's gap is typically 0.6 to 1.1 eV too narrow, and can close."], "caution": "Some of these results are doubtful; see the notes after them.", "structure": {"cell": {"a": 8.505, "b": 9.726, "c": 6.237, "beta": 129.24}, "sites": [["Rb", "2a", 0, 0, 0], ["Ag", "4b", 0.0597, 0.2513, 0.5911], ["P", "2a", 0.5379, 0, 0.0799], ["Se", "2a", 0.2264, 0, 0.6756], ["Se", "4b", 0.1946, 0.3118, 0.1011], ["S", "2a", 0.5324, 0, 0.4035]], "relaxed_in": "r²SCAN+rVV10", "before_relaxation": {"source": "a calculated one from the Open Quantum Materials Database", "space_group": "Cm", "cell": {"a": 8.872, "b": 9.868, "c": 6.539, "beta": 131.44}, "sites": [["Rb", "2a", 0, 0, 0], ["Ag", "4b", 0.0081, 0.2555, 0.5082], ["P", "2a", 0.5121, 0, 0.0292], ["Se", "2a", 0.1847, 0, 0.6514], ["Se", "4b", 0.1534, 0.3138, 0.0182], ["S", "2a", 0.5509, 0, 0.3769]]}}, "values": {"formation_energy_eV_per_atom": -0.489, "energy_above_hull_meV_per_atom": 13, "cohesive_energy_eV_per_atom": 3.23, "band_gap_eV": 1.02, "gap_is_direct": false, "least_direct_gap_eV": 1.5, "density_g_per_cm3": 5.0, "volume_Å3_per_atom": 24.98, "magnetic_order": "none", "dimensions_of_bonding": 3, "is_polar": true, "nearest_neighbours_Å": {"P–S": 2.05, "P–Se": 2.22, "Ag–S": 2.63, "Rb–S": 3.31}, "neighbours": {"Rb": "2 S at 3.31 and 3.52 Å and 6 Se at 3.32 to 3.57 Å [distorted RbS₂Se₆ triangular dodecahedron]", "Ag": "1 S at 2.63 Å and 3 Se (1 at 2.68, 1 at 2.70 and 1 at 2.71 Å) [AgSSe₃, with angles of 89 to 144°]", "P": "1 S at 2.05 Å and 3 Se at 2.22 Å", "Se1": "1 P at 2.22 Å, 2 Ag at 2.70 Å and 2 Rb at 3.35 and 3.57 Å", "Se2": "1 P at 2.22 Å, 2 Ag at 2.68 and 2.71 Å and 2 Rb at 3.32 and 3.54 Å", "S": "1 P at 2.05 Å, 2 Ag at 2.63 Å and 2 Rb at 3.31 and 3.52 Å"}, "shortest_distances_of_other_pairs_Å": {"Rb–Ag": 3.78}, "lowest_mixture_of_other_formulas": [{"formula": "RbAgPSe3", "space_group": "P2_1/c", "share_of_atoms": 0.361, "formation_energy_eV_per_atom": -0.593, "structure_is_by_analogy": true}, {"formula": "Ag7PSe6", "space_group": "P2_13", "share_of_atoms": 0.324, "formation_energy_eV_per_atom": -0.146, "structure_is_from": "the Materials Project"}, {"formula": "Rb4P2S6", "space_group": "P2_1/c", "share_of_atoms": 0.139, "formation_energy_eV_per_atom": -1.127, "structure_is_from": "the Materials Project"}, {"formula": "Rb2P2S6", "space_group": "Immm", "share_of_atoms": 0.093, "formation_energy_eV_per_atom": -0.821, "structure_is_from": "the Materials Project"}, {"formula": "AgSe2", "space_group": "Pa-3", "share_of_atoms": 0.083, "formation_energy_eV_per_atom": -0.088, "structure_is_by_analogy": true}], "energy_above_that_mixture_meV_per_atom": 13}, "notes_on_the_results": {"notes": ["The crystal's relaxation moved far from the starting structure.", "Through its 3 Se and 1 S, Ag shares corners with 4 Ag (Ag–S/Se–Ag 128 to 134°) and 4 P. Through its 3 Se and 1 S, P shares corners with 8 Ag. That count leaves out Rb.", "The formation energy is relative to bcc Rb, fcc Ag, black P (measured enthalpies usually start from red P or else from white P, which lies higher), trigonal Se and orthorhombic S₈.", "No moments survive from a start with parallel spins.", "The band gap is indirect, from the zone-boundary point k = (1, 0, −0.5) to Γ. The least direct gap lies at the zone-boundary point k = (1, 0, −0.5). Here k is in the reciprocal axes of the conventional cell."], "on_the_method": {"known_error": "On compounds with a large volume per atom in our tests, it missed measured formation enthalpies by 0.06 eV per atom and volumes by 1.7% on average. Its competing phases and elements may have used any of our builds. Put on one zero, their energies agreed within 0.13 meV per atom in nine of ten, but about one magnetic run in fifty ended in another state."}}, "run_times": {"relaxation_and_ground_state": ["The learned potential PET-MAD, first guess at the structure, which DFT may not use (8 atoms): 10 s on 4 vCPUs (AMD EPYC).", "r²SCAN+rVV10 single point, 2 runs (8 atoms): 23 s (48 k-points, spin-polarised) and 33 s (192 k-points) on 4 vCPUs (Intel Xeon).", "r²SCAN+rVV10 relaxation (8 atoms, 48 k-points, 9 steps): 47 s on 4 vCPUs (Intel Xeon).", "r²SCAN+rVV10 single point with band energies (8 atoms, 48 k-points, bands at 89 k-points): 10 s on 16 vCPUs (Intel Xeon).", "r²SCAN+rVV10 single point with band energies (8 atoms, 48 k-points, bands at 10 k-points): 14 s on 4 vCPUs (Intel Xeon).", "Together these used 11 vCPU-minutes."]}}